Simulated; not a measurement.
{"formula": "RaBPO5", "space_group": "P3_221", "property": "band gap", "method": {"name": "HSE06, without phonons or spin–orbit coupling, but for the values that name the coupling", "program": "dft"}, "notes": ["The change that spin–orbit coupling makes to the gap is from HSE06 made self-consistent with it.", "The remaining notes are on the crystal's structure and ground state.", "Nearly all the compounds of Ra from which the hull is built are copies of like elements' compounds, so a missing competing phase is likelier than usual."], "structure": {"cell": {"a": 7.271, "c": 7.092}, "sites": [["Ra", "3a", 0.3961, 0, "2/3"], ["B", "3a", 0.91, 0, "2/3"], ["P", "3b", 0.3813, 0, "1/6"], ["O", "3b", 0.9609, 0, "1/6"], ["O", "6c", 0.1336, 0.3137, 0.9643], ["O", "6c", 0.1462, 0.5621, 0.7075]], "relaxed_in": "r²SCAN", "starting_structure": "a guess, made by putting other elements into another crystal's structure, with its cell estimated from like compounds, by learned potentials and a fit to DFT's volumes"}, "values": {"band_gap_eV": 7.12, "gap_type": "direct", "valence_top_at": "Γ", "conduction_bottom_at": "Γ", "least_direct_gap_eV": 7.12, "band_gap_with_spin_orbit_eV": 7.12, "least_direct_gap_with_spin_orbit_eV": 7.12}, "ground_state": {"method": "r²SCAN", "program": "dft", "energy_above_hull_meV_per_atom": 0, "band_gap_eV": 6.02, "band_gap_with_spin_orbit_eV": 6.03, "magnetic_order": "none"}, "notes_on_the_results": {"on_the_method": {"known_error": "In our tests on 19 crystals other than halides to which it gave over 6 eV, HSE06 missed the measured gap, mostly an edge of absorption, by 0.65 eV on average, and was usually too narrow."}}, "run_times": {"this_property": ["HSE06 single point with band energies (24 atoms, 18 k-points, bands at 2 k-points): 41 s on 32 vCPUs (Intel Xeon).", "HSE06 single point (24 atoms, 18 k-points): 10 s on 16 vCPUs (AMD EPYC).", "HSE06+SOC single point (24 atoms, 18 k-points): 5.8 min on 32 vCPUs (Intel Xeon).", "Together these used 3.5 vCPU-hours."]}}